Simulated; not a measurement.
{"series": "Core levels after adsorption of ZrCp(NMe2)3 on Ru(0001)", "what_changes": "how the surface is ended", "about": "These values are gathered from the members' own records, and the series may have further members that aren't given here. A pair of members is compared in the methods that have both. The methods disagree on it if two put it in opposite orders, each by more than any stated margin, and it's otherwise too close to tell if one is within that margin. Signs are counted likewise. A percentage is null where the mean size is within the margin. Agreement between methods doesn't show that they're right.", "quantities": [{"quantity": "Zr 3d5/2 binding energy from the Fermi level, in eV", "methods_and_checks": ["Plane-wave PAW DFT in VASP 6.6.1, as the difference of total energies with and without a core hole, corrected on a surface for the hole's periodic images. Each functional takes the same structure, which r²SCAN+rVV10 in our DFT code relaxed, mostly from a learned potential's proposal. Each element's binding energies are tied to one measured line, so the functionals' agreement on their size shows little, and it's their changes between members that test them. The runs have a frozen core, and on our test molecules r²SCAN's 2p shifts of Al, Si, P and S were on average 6 to 7% larger than all-electron PySCF's, by up to 0.6 eV, and some metals' were off by as large a share or more. A small shift whose initial- and final-state parts nearly cancel can be off by a larger one. A member with unlike atoms of an element gives the sort that its note names. Unless the quantity names an element, that atom can be of another element from one member to the next, as the one that binds comes first. Outside metals each face has its own zero, its vacuum level, so a change of binding energy between faces includes that of their potentials, and spectra wouldn't show it as it stands. Members can differ in their site and coverage, and their own records have the known errors."], "members": [{"member": "bare Ru(0001)", "note": "3d5/2 of Zr in ZrCp(NMe2)3, bonded to H, 3 N and C, and to 2 Ru of the surface; its own record has a doubt; its sort is unchecked against measurements", "r²SCAN": 179.94, "RPBE": 179.83, "PBEsol": 179.73}, {"member": "Ru(0001), with a quarter layer of O in hcp hollows (2×2)", "note": "3d5/2 of Zr in ZrCp(NMe2)3, bonded to 3 N and 5 C, and to O of the surface; its sort is unchecked against measurements", "r²SCAN": 180.63, "RPBE": 180.47, "PBEsol": 180.33}], "agreement": {"margin": 0.1, "all methods": {"on_each_member's_sign": {"agree": 2, "disagree": 0}, "on_each_pair's_order": {"agree": 1, "disagree": 0}}, "RPBE against r²SCAN": {"on_each_member's_sign": {"agree": 2, "disagree": 0}, "on_each_pair's_order": {"agree": 1, "disagree": 0}, "mean_difference": -0.135, "mean_absolute_difference_as_percent_of_the_mean_size": 0.1, "mean_absolute_difference_in_changes_between_members_as_percent_of_their_mean_size": 7.2}, "PBEsol against r²SCAN": {"on_each_member's_sign": {"agree": 2, "disagree": 0}, "on_each_pair's_order": {"agree": 1, "disagree": 0}, "mean_difference": -0.255, "mean_absolute_difference_as_percent_of_the_mean_size": 0.1, "mean_absolute_difference_in_changes_between_members_as_percent_of_their_mean_size": 13.0}}}, {"quantity": "shift from free ZrCp(NMe2)3's Zr bonded to 3 N and 5 C, in eV", "methods_and_checks": ["Plane-wave PAW DFT in VASP 6.6.1, as the difference of total energies with and without a core hole, corrected on a surface for the hole's periodic images. Each functional takes the same structure, which r²SCAN+rVV10 in our DFT code relaxed, mostly from a learned potential's proposal. Each element's binding energies are tied to one measured line, so the functionals' agreement on their size shows little, and it's their changes between members that test them. The runs have a frozen core, and on our test molecules r²SCAN's 2p shifts of Al, Si, P and S were on average 6 to 7% larger than all-electron PySCF's, by up to 0.6 eV, and some metals' were off by as large a share or more. A small shift whose initial- and final-state parts nearly cancel can be off by a larger one. A member with unlike atoms of an element gives the sort that its note names. Unless the quantity names an element, that atom can be of another element from one member to the next, as the one that binds comes first. Outside metals each face has its own zero, its vacuum level, so a change of binding energy between faces includes that of their potentials, and spectra wouldn't show it as it stands. Members can differ in their site and coverage, and their own records have the known errors."], "members": [{"member": "bare Ru(0001)", "note": "3d5/2 of Zr in ZrCp(NMe2)3, bonded to H, 3 N and C, and to 2 Ru of the surface; counted from free ZrCp(NMe2)3's Zr bonded to 3 N and 5 C; its own record has a doubt; its sort is unchecked against measurements", "r²SCAN": -0.47, "RPBE": -0.56, "PBEsol": -0.28}, {"member": "Ru(0001), with a quarter layer of O in hcp hollows (2×2)", "note": "3d5/2 of Zr in ZrCp(NMe2)3, bonded to 3 N and 5 C, and to O of the surface; counted from free ZrCp(NMe2)3's Zr bonded to 3 N and 5 C; its sort is unchecked against measurements", "r²SCAN": 0.38, "RPBE": 0.23, "PBEsol": 0.44}], "agreement": {"margin": 0.1, "all methods": {"on_each_member's_sign": {"agree": 2, "disagree": 0}, "on_each_pair's_order": {"agree": 1, "disagree": 0}}, "RPBE against r²SCAN": {"on_each_member's_sign": {"agree": 2, "disagree": 0}, "on_each_pair's_order": {"agree": 1, "disagree": 0}, "mean_difference": -0.12, "mean_absolute_difference_as_percent_of_the_mean_size": 28.2, "mean_absolute_difference_in_changes_between_members_as_percent_of_their_mean_size": 7.1}, "PBEsol against r²SCAN": {"on_each_member's_sign": {"agree": 2, "disagree": 0}, "on_each_pair's_order": {"agree": 1, "disagree": 0}, "mean_difference": 0.125, "mean_absolute_difference_as_percent_of_the_mean_size": 29.4, "mean_absolute_difference_in_changes_between_members_as_percent_of_their_mean_size": 15.3}}}, {"quantity": "N 1s binding energy from the Fermi level, in eV", "methods_and_checks": ["Plane-wave PAW DFT in VASP 6.6.1, as the difference of total energies with and without a core hole, corrected on a surface for the hole's periodic images. Each functional takes the same structure, which r²SCAN+rVV10 in our DFT code relaxed, mostly from a learned potential's proposal. Each element's binding energies are tied to one measured line, so the functionals' agreement on their size shows little, and it's their changes between members that test them. The runs have a frozen core, and on our test molecules r²SCAN's 2p shifts of Al, Si, P and S were on average 6 to 7% larger than all-electron PySCF's, by up to 0.6 eV, and some metals' were off by as large a share or more. A small shift whose initial- and final-state parts nearly cancel can be off by a larger one. A member with unlike atoms of an element gives the sort that its note names. Unless the quantity names an element, that atom can be of another element from one member to the next, as the one that binds comes first. Outside metals each face has its own zero, its vacuum level, so a change of binding energy between faces includes that of their potentials, and spectra wouldn't show it as it stands. Members can differ in their site and coverage, and their own records have the known errors."], "members": [{"member": "bare Ru(0001)", "note": "1s of N in ZrCp(NMe2)3, bonded to 2 C and Zr, and to Ru of the surface; its own record has a doubt; its sort is unchecked against measurements", "r²SCAN": 398.61, "RPBE": 398.62, "PBEsol": 398.76}, {"member": "Ru(0001), with a quarter layer of O in hcp hollows (2×2)", "note": "1s of N in ZrCp(NMe2)3, bonded to 2 C and Zr, and to Ru of the surface; its sort is unchecked against measurements", "r²SCAN": 397.95, "RPBE": 398.0, "PBEsol": 398.17}], "agreement": {"margin": 0.1, "all methods": {"on_each_member's_sign": {"agree": 2, "disagree": 0}, "on_each_pair's_order": {"agree": 1, "disagree": 0}}, "RPBE against r²SCAN": {"on_each_member's_sign": {"agree": 2, "disagree": 0}, "on_each_pair's_order": {"agree": 1, "disagree": 0}, "mean_difference": 0.03, "mean_absolute_difference_as_percent_of_the_mean_size": 0.0, "mean_absolute_difference_in_changes_between_members_as_percent_of_their_mean_size": 6.1}, "PBEsol against r²SCAN": {"on_each_member's_sign": {"agree": 2, "disagree": 0}, "on_each_pair's_order": {"agree": 1, "disagree": 0}, "mean_difference": 0.185, "mean_absolute_difference_as_percent_of_the_mean_size": 0.0, "mean_absolute_difference_in_changes_between_members_as_percent_of_their_mean_size": 10.6}}}, {"quantity": "shift from free ZrCp(NMe2)3's N bonded to 2 C and Zr, in eV", "methods_and_checks": ["Plane-wave PAW DFT in VASP 6.6.1, as the difference of total energies with and without a core hole, corrected on a surface for the hole's periodic images. Each functional takes the same structure, which r²SCAN+rVV10 in our DFT code relaxed, mostly from a learned potential's proposal. Each element's binding energies are tied to one measured line, so the functionals' agreement on their size shows little, and it's their changes between members that test them. The runs have a frozen core, and on our test molecules r²SCAN's 2p shifts of Al, Si, P and S were on average 6 to 7% larger than all-electron PySCF's, by up to 0.6 eV, and some metals' were off by as large a share or more. A small shift whose initial- and final-state parts nearly cancel can be off by a larger one. A member with unlike atoms of an element gives the sort that its note names. Unless the quantity names an element, that atom can be of another element from one member to the next, as the one that binds comes first. Outside metals each face has its own zero, its vacuum level, so a change of binding energy between faces includes that of their potentials, and spectra wouldn't show it as it stands. Members can differ in their site and coverage, and their own records have the known errors."], "members": [{"member": "bare Ru(0001)", "note": "1s of N in ZrCp(NMe2)3, bonded to 2 C and Zr, and to Ru of the surface; counted from free ZrCp(NMe2)3's N bonded to 2 C and Zr (the mean of 3 such atoms, at 402.79 eV in r²SCAN, which lie from 402.59 to 402.92); its own record has a doubt; its sort is unchecked against measurements", "r²SCAN": 0.87, "RPBE": 0.75, "PBEsol": 0.94}, {"member": "Ru(0001), with a quarter layer of O in hcp hollows (2×2)", "note": "1s of N in ZrCp(NMe2)3, bonded to 2 C and Zr, and to Ru of the surface; counted from free ZrCp(NMe2)3's N bonded to 2 C and Zr (the mean of 3 such atoms, at 402.79 eV in r²SCAN, which lie from 402.59 to 402.92); its sort is unchecked against measurements", "r²SCAN": 0.37, "RPBE": 0.28, "PBEsol": 0.48}], "agreement": {"margin": 0.1, "all methods": {"on_each_member's_sign": {"agree": 2, "disagree": 0}, "on_each_pair's_order": {"agree": 1, "disagree": 0}}, "RPBE against r²SCAN": {"on_each_member's_sign": {"agree": 2, "disagree": 0}, "on_each_pair's_order": {"agree": 1, "disagree": 0}, "mean_difference": -0.105, "mean_absolute_difference_as_percent_of_the_mean_size": 16.9, "mean_absolute_difference_in_changes_between_members_as_percent_of_their_mean_size": 6.0}, "PBEsol against r²SCAN": {"on_each_member's_sign": {"agree": 2, "disagree": 0}, "on_each_pair's_order": {"agree": 1, "disagree": 0}, "mean_difference": 0.09, "mean_absolute_difference_as_percent_of_the_mean_size": 14.5, "mean_absolute_difference_in_changes_between_members_as_percent_of_their_mean_size": 8.0}}}, {"quantity": "C 1s binding energy from the Fermi level, in eV", "methods_and_checks": ["Plane-wave PAW DFT in VASP 6.6.1, as the difference of total energies with and without a core hole, corrected on a surface for the hole's periodic images. Each functional takes the same structure, which r²SCAN+rVV10 in our DFT code relaxed, mostly from a learned potential's proposal. Each element's binding energies are tied to one measured line, so the functionals' agreement on their size shows little, and it's their changes between members that test them. The runs have a frozen core, and on our test molecules r²SCAN's 2p shifts of Al, Si, P and S were on average 6 to 7% larger than all-electron PySCF's, by up to 0.6 eV, and some metals' were off by as large a share or more. A small shift whose initial- and final-state parts nearly cancel can be off by a larger one. A member with unlike atoms of an element gives the sort that its note names. Unless the quantity names an element, that atom can be of another element from one member to the next, as the one that binds comes first. Outside metals each face has its own zero, its vacuum level, so a change of binding energy between faces includes that of their potentials, and spectra wouldn't show it as it stands. Members can differ in their site and coverage, and their own records have the known errors."], "members": [{"member": "bare Ru(0001)", "note": "1s of C in ZrCp(NMe2)3, bonded to H and 2 C, and to 2 Ru of the surface; its own record has a doubt; its sort is unchecked against measurements", "r²SCAN": 284.36, "RPBE": 284.37, "PBEsol": 284.49}, {"member": "Ru(0001), with a quarter layer of O in hcp hollows (2×2)", "note": "1s of C in ZrCp(NMe2)3, bonded to 3 H and N; the mean of 4 at 285.25 and 2 at 285.04 in r²SCAN; its sort is unchecked against measurements", "r²SCAN": 285.18, "RPBE": 285.18, "PBEsol": 285.14}]}, {"quantity": "shift from free ZrCp(NMe2)3's C bonded to H, 2 C and Zr, in eV", "methods_and_checks": ["Plane-wave PAW DFT in VASP 6.6.1, as the difference of total energies with and without a core hole, corrected on a surface for the hole's periodic images. Each functional takes the same structure, which r²SCAN+rVV10 in our DFT code relaxed, mostly from a learned potential's proposal. Each element's binding energies are tied to one measured line, so the functionals' agreement on their size shows little, and it's their changes between members that test them. The runs have a frozen core, and on our test molecules r²SCAN's 2p shifts of Al, Si, P and S were on average 6 to 7% larger than all-electron PySCF's, by up to 0.6 eV, and some metals' were off by as large a share or more. A small shift whose initial- and final-state parts nearly cancel can be off by a larger one. A member with unlike atoms of an element gives the sort that its note names. Unless the quantity names an element, that atom can be of another element from one member to the next, as the one that binds comes first. Outside metals each face has its own zero, its vacuum level, so a change of binding energy between faces includes that of their potentials, and spectra wouldn't show it as it stands. Members can differ in their site and coverage, and their own records have the known errors."], "members": [{"member": "bare Ru(0001)", "note": "1s of C in ZrCp(NMe2)3, bonded to H and 2 C, and to 2 Ru of the surface; counted from free ZrCp(NMe2)3's C bonded to H, 2 C and Zr; its own record has a doubt; its sort is unchecked against measurements", "r²SCAN": -0.41, "RPBE": -0.48, "PBEsol": -0.22}, {"member": "Ru(0001), with a quarter layer of O in hcp hollows (2×2)", "note": "1s of C in ZrCp(NMe2)3, bonded to H, 2 C and Zr; counted from free ZrCp(NMe2)3's C bonded to H, 2 C and Zr; its sort is unchecked against measurements", "r²SCAN": -0.01, "RPBE": -0.13, "PBEsol": 0.04}], "agreement": {"margin": 0.1, "all methods": {"on_each_member's_sign": {"agree": 1, "disagree": 0, "too_close_to_tell": 1}, "on_each_pair's_order": {"agree": 1, "disagree": 0}}, "RPBE against r²SCAN": {"on_each_member's_sign": {"agree": 1, "disagree": 0, "too_close_to_tell": 1}, "on_each_pair's_order": {"agree": 1, "disagree": 0}, "mean_difference": -0.095, "mean_absolute_difference_as_percent_of_the_mean_size": 45.2, "mean_absolute_difference_in_changes_between_members_as_percent_of_their_mean_size": 12.5}, "PBEsol against r²SCAN": {"on_each_member's_sign": {"agree": 1, "disagree": 0, "too_close_to_tell": 1}, "on_each_pair's_order": {"agree": 1, "disagree": 0}, "mean_difference": 0.12, "mean_absolute_difference_as_percent_of_the_mean_size": 57.1, "mean_absolute_difference_in_changes_between_members_as_percent_of_their_mean_size": 35.0}}}, {"quantity": "shift from free ZrCp(NMe2)3's C bonded to 3 H and N, in eV", "methods_and_checks": ["Plane-wave PAW DFT in VASP 6.6.1, as the difference of total energies with and without a core hole, corrected on a surface for the hole's periodic images. Each functional takes the same structure, which r²SCAN+rVV10 in our DFT code relaxed, mostly from a learned potential's proposal. Each element's binding energies are tied to one measured line, so the functionals' agreement on their size shows little, and it's their changes between members that test them. The runs have a frozen core, and on our test molecules r²SCAN's 2p shifts of Al, Si, P and S were on average 6 to 7% larger than all-electron PySCF's, by up to 0.6 eV, and some metals' were off by as large a share or more. A small shift whose initial- and final-state parts nearly cancel can be off by a larger one. A member with unlike atoms of an element gives the sort that its note names. Unless the quantity names an element, that atom can be of another element from one member to the next, as the one that binds comes first. Outside metals each face has its own zero, its vacuum level, so a change of binding energy between faces includes that of their potentials, and spectra wouldn't show it as it stands. Members can differ in their site and coverage, and their own records have the known errors."], "members": [{"member": "bare Ru(0001)", "note": "1s of C in ZrCp(NMe2)3, bonded to 3 H and N; counted from free ZrCp(NMe2)3's C bonded to 3 H and N; its own record has a doubt; its sort is unchecked against measurements", "r²SCAN": -0.05, "RPBE": -0.22, "PBEsol": -0.05}, {"member": "Ru(0001), with a quarter layer of O in hcp hollows (2×2)", "note": "1s of C in ZrCp(NMe2)3, bonded to 3 H and N; the mean of 4 at -0.35 and 2 at -0.56 in r²SCAN; counted from free ZrCp(NMe2)3's C bonded to 3 H and N; its sort is unchecked against measurements", "r²SCAN": -0.42, "RPBE": -0.53, "PBEsol": -0.36}], "agreement": {"margin": 0.1, "all methods": {"on_each_member's_sign": {"agree": 1, "disagree": 0, "too_close_to_tell": 1}, "on_each_pair's_order": {"agree": 1, "disagree": 0}}, "RPBE against r²SCAN": {"on_each_member's_sign": {"agree": 1, "disagree": 0, "too_close_to_tell": 1}, "on_each_pair's_order": {"agree": 1, "disagree": 0}, "mean_difference": -0.14, "mean_absolute_difference_as_percent_of_the_mean_size": 59.6, "mean_absolute_difference_in_changes_between_members_as_percent_of_their_mean_size": 16.2}, "PBEsol against r²SCAN": {"on_each_member's_sign": {"agree": 1, "disagree": 0, "too_close_to_tell": 1}, "on_each_pair's_order": {"agree": 1, "disagree": 0}, "mean_difference": 0.03, "mean_absolute_difference_as_percent_of_the_mean_size": 12.8, "mean_absolute_difference_in_changes_between_members_as_percent_of_their_mean_size": 16.2}}}, {"quantity": "shift from the substrate's own line, of a surface atom that the species has changed, in eV", "methods_and_checks": ["Plane-wave PAW DFT in VASP 6.6.1, as the difference of total energies with and without a core hole, corrected on a surface for the hole's periodic images. Each functional takes the same structure, which r²SCAN+rVV10 in our DFT code relaxed, mostly from a learned potential's proposal. Each element's binding energies are tied to one measured line, so the functionals' agreement on their size shows little, and it's their changes between members that test them. The runs have a frozen core, and on our test molecules r²SCAN's 2p shifts of Al, Si, P and S were on average 6 to 7% larger than all-electron PySCF's, by up to 0.6 eV, and some metals' were off by as large a share or more. A small shift whose initial- and final-state parts nearly cancel can be off by a larger one. A member with unlike atoms of an element gives the sort that its note names. Unless the quantity names an element, that atom can be of another element from one member to the next, as the one that binds comes first. Outside metals each face has its own zero, its vacuum level, so a change of binding energy between faces includes that of their potentials, and spectra wouldn't show it as it stands. Members can differ in their site and coverage, and their own records have the known errors."], "members": [{"member": "bare Ru(0001)", "note": "3d5/2 of surface Ru bonded to 9 Ru, and to 2 C of the species; its own record has a doubt; its sort is unchecked against measurements", "r²SCAN": -0.3, "RPBE": -0.27, "PBEsol": -0.27}, {"member": "Ru(0001), with a quarter layer of O in hcp hollows (2×2)", "note": "3d5/2 of surface Ru bonded to O and 9 Ru, and to N of the species; its sort is unchecked against measurements", "r²SCAN": 0.15, "RPBE": 0.13, "PBEsol": 0.15}], "agreement": {"margin": 0.1, "all methods": {"on_each_member's_sign": {"agree": 2, "disagree": 0}, "on_each_pair's_order": {"agree": 1, "disagree": 0}}, "RPBE against r²SCAN": {"on_each_member's_sign": {"agree": 2, "disagree": 0}, "on_each_pair's_order": {"agree": 1, "disagree": 0}, "mean_difference": 0.005, "mean_absolute_difference_as_percent_of_the_mean_size": 11.1, "mean_absolute_difference_in_changes_between_members_as_percent_of_their_mean_size": 11.1}, "PBEsol against r²SCAN": {"on_each_member's_sign": {"agree": 2, "disagree": 0}, "on_each_pair's_order": {"agree": 1, "disagree": 0}, "mean_difference": 0.015, "mean_absolute_difference_as_percent_of_the_mean_size": 6.7, "mean_absolute_difference_in_changes_between_members_as_percent_of_their_mean_size": 6.7}}}]}